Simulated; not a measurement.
{"formula": "BaSr2As2", "space_group": "P-3m1", "property": "Seebeck coefficient against doping and temperature", "of": {"carriers": "electrons"}, "method": {"name": "Boltzmann equation at a constant relaxation time, on HSE06's bands with spin–orbit coupling, as our own script fitted them to its levels and r²SCAN's", "program": "The DFT code and BoltzTraP2 26.3.1", "known_error": "In our only tests with gaps over 1 eV in r²SCAN, on three oxides and TiCoSb, whose gaps reach 2.2 eV, it fell short of all 14 measured coefficients, typically by a third."}, "notes": ["BoltzTraP2 interpolated the bands from 182 k-points that symmetry leaves distinct, and misses further points near the edges by about 3 meV.", "Each mass is that of one parabolic band with as many electrons and the same conductivity or Seebeck coefficient.", "The values without an axis are for grains of all orientations side by side.", "While one sign of carrier conducts, the coefficient depends on how the relaxation time changes with energy, and not on its length. The second set of values has scattering in proportion to the density of states, which in doped crystals missed measurements by more, nearly always falling short, and sometimes had the wrong sign.", "The highest power factor is sought among the dopings of 10¹⁷ to 10²¹ per cm³ that give the coefficient the carriers' own sign, and leave the Fermi level within 0.5 eV of the gap.", "Doping only moves the Fermi level in the static crystal's bands, which is crude at 10²¹ per cm³. Phonon drag and polarons are left out, and whether the crystal can be so doped or so heated isn't calculated.", "The remaining notes are on the crystal's structure and ground state.", "The gap in r²SCAN+rVV10 is typically 20 to 30% too narrow, by our tests."], "structure": {"cell": {"a": 5.116, "c": 7.905}, "sites": [["Ba", "1a", 0, 0, 0], ["Sr", "2d", "1/3", "2/3", 0.3496], ["As", "2d", "1/3", "2/3", 0.7591]], "relaxed_in": "r²SCAN+rVV10", "starting_structure": "a calculated one from the Alexandria database"}, "values": {"net_doping_per_cm3": [1e+18, 1e+19, 1e+20, 1e+21], "seebeck_coefficient_microvolt_per_K": {"300 K": [-543, -346, -163, -57], "600 K": [-642, -445, -253, -101], "900 K": [-700, -502, -307, -132]}, "seebeck_coefficient_with_scattering_by_density_of_states_microvolt_per_K": {"300 K": [-488, -292, -115, -18], "600 K": [-577, -379, -188, -56], "900 K": [-635, -437, -244, -89]}, "seebeck_coefficient_by_axis_microvolt_per_K": {"a": {"300 K": [-541, -344, -160, -50], "600 K": [-636, -438, -246, -92], "900 K": [-692, -494, -299, -125]}, "c": {"300 K": [-546, -349, -167, -66], "600 K": [-652, -455, -264, -111], "900 K": [-712, -514, -319, -140]}}, "conductivity_over_relaxation_time_1e18_per_ohm_m_s": {"300 K": [0.04, 0.4, 3.9, 31], "600 K": [0.036, 0.36, 3.5, 29], "900 K": [0.032, 0.32, 3.1, 27]}, "conductivity_over_relaxation_time_by_axis_1e18_per_ohm_m_s": {"a": {"300 K": [0.038, 0.38, 3.6, 26], "600 K": [0.033, 0.32, 3.1, 24], "900 K": [0.028, 0.28, 2.7, 22]}, "c": {"300 K": [0.046, 0.46, 4.5, 40], "600 K": [0.043, 0.43, 4.2, 39], "900 K": [0.04, 0.4, 4.0, 37]}}, "fermi_level_above_the_conduction_band_bottom_eV": {"300 K": [-0.1, -0.04, 0.04, 0.2], "600 K": [-0.26, -0.14, -0.01, 0.18], "900 K": [-0.44, -0.26, -0.08, 0.16]}, "conductivity_mass_in_electron_masses": {"300 K": [0.7, 0.7, 0.72, 0.92], "600 K": [0.78, 0.79, 0.8, 0.97], "900 K": [0.88, 0.88, 0.9, 1.0]}, "seebeck_mass_in_electron_masses": {"300 K": [1.5, 1.5, 1.5, 1.9], "600 K": [1.6, 1.6, 1.6, 1.8], "900 K": [1.7, 1.7, 1.7, 1.7]}, "highest_power_factor_over_relaxation_time_1e10_W_per_m_K2_s": {"300 K": 11, "600 K": 31, "900 K": 49}, "doping_at_that_power_factor_per_cm3": {"300 K": 2e+20, "600 K": 6e+20, "900 K": 7e+20}, "seebeck_coefficient_at_that_power_factor_microvolt_per_K": {"300 K": -132, "600 K": -130, "900 K": -156}, "gap_of_these_bands_eV": 2.01}, "ground_state": {"method": "r²SCAN+rVV10", "program": "dft", "energy_above_hull_meV_per_atom": 2, "magnetic_order": "none"}, "notes_on_the_results": {"notes": ["The bands are r²SCAN's, corrected by a fit to HSE06's own levels at 53 k-points. Near the edges the fit misses a point that is left out of it by about 4 meV, on average.", "The bands have a gap of 2.01 eV, against a gap of 1.73 eV in r²SCAN with spin–orbit coupling.", "Within 0.3 eV of their bottom, the conduction bands have minima at M (3 valleys) and at Γ (one valley, 0.15 eV higher). Valleys with a barrier of under 15 meV between them count as one."]}, "run_times": {"this_property": ["r²SCAN single point, 2 runs (5 atoms): 7 s (75 k-points) and 9 s (288 k-points) on 4 vCPUs (AMD EPYC).", "r²SCAN single point with band energies, 4 runs (5 atoms, 75 k-points): from 8 s (bands at 21 k-points) to 12 s (bands at 61 k-points) on 4 vCPUs (AMD EPYC), summing to 38 s.", "r²SCAN+SOC single point with band energies, 2 runs (5 atoms, 75 k-points): 10 s (bands at 38 k-points) and 18 s (bands at 160 k-points) on 16 vCPUs (AMD EPYC).", "r²SCAN+SOC single point with band energies, 3 runs (5 atoms, 75 k-points): from 9 s (bands at 7 k-points) to 13 s (bands at 18 k-points) on 4 vCPUs (AMD EPYC), summing to 33 s.", "Gaussian-process model of a hybrid's correction to the bands, 3 runs: 1 to 2 s each on 4 vCPUs (AMD EPYC), summing to 4 s.", "HSE06+SOC single point with band energies, 2 runs (5 atoms, 36 k-points, light settings): 63 s (bands at 20 k-points) and 69 s (bands at 26 k-points) on 16 vCPUs (AMD EPYC).", "BoltzTraP2, band interpolation and Boltzmann transport (5 atoms, 8 bands, 182 irreducible k-points): 5 s on 4 vCPUs (AMD EPYC).", "BoltzTraP2, band interpolation and search for valleys (5 atoms, 8 bands, 182 irreducible k-points): 3 s on 4 vCPUs (AMD EPYC).", "Together these used 49 vCPU-minutes."]}}